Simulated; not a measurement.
{"formula": "LaHg", "space_group": "Pm-3m", "property": "plasma frequency and Fermi velocity", "method": {"name": "r²SCAN", "program": "The DFT code and BoltzTraP2 26.3.1", "known_error": "In our tests on 28 metals, its plasma frequencies missed the measured ones by 13% in the median and were mostly too high, most of all in the magnets Fe and FeSn, at 1.7 and 2.6 times the measured."}, "notes": ["BoltzTraP2 interpolated the bands from 140 irreducible k-points. The sums over the Fermi surface are at 300 K, without spin–orbit coupling. The plasma frequency is Drude's, unscreened. All electrons are taken to have one mean free path λ, which isn't calculated. Correlations that make electrons heavier are left out.", "These are the figures of the magnetic order that is given, and can change much with that order."], "caution": "The crystal's structure or ground state is in some doubt; see the notes after the results.", "values": {"plasma_frequency_eV": 4.81, "rms_fermi_velocity_1e5_m_per_s": 4.92, "resistivity_times_mean_free_path_1e-16_ohm_m2": 12.0, "spin_polarisation_of_current_percent": -11}, "structure": {"cell": {"a": 3.896}, "sites": [["La", "1a", 0, 0, 0], ["Hg", "1b", 0.5, 0.5, 0.5]], "relaxed_in": "r²SCAN", "starting_structure": "a measured one from the Crystallography Open Database"}, "ground_state": {"method": "r²SCAN", "program": "dft", "energy_above_hull_meV_per_atom": 0, "magnetic_order": "ferromagnetic"}, "notes_on_the_results": {"notes": ["The mean plasma frequency is 3.20 eV for the majority spin and 3.59 eV for the minority spin, which add in squares. In these sums the two spins have 0.77 and 0.31 states per eV and atom, with root-mean-square velocities of 3.87 and 6.89 × 10⁵ m/s. With one relaxation time, the current's spin polarisation is 11%, in favour of the minority spin.", "The remaining notes are on the crystal's structure and ground state.", "DFT often gives a metal weak moments that the real one lacks, so this one's may not be real."]}, "run_times": {"this_property": ["r²SCAN single point with band energies, 3 runs (2 atoms, 3,456 k-points, spin-polarised): from 7 s (bands at 60 k-points) to 10 s (bands at 320 k-points) on 4 vCPUs (AMD EPYC), summing to 25 s.", "BoltzTraP2, band interpolation and Boltzmann transport, 2 runs (2 atoms, 6 bands): 11 s (140 irreducible k-points) and 12 s (60 irreducible k-points) on 4 vCPUs (AMD EPYC).", "Together these used 3.2 vCPU-minutes."]}}